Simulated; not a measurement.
{"formula": "YMgIn2", "space_group": "P4/mmm", "property": "plasma frequency and Fermi velocity", "method": {"name": "r²SCAN", "program": "The DFT code and BoltzTraP2 26.3.1", "known_error": "In our tests on 28 metals, its plasma frequencies missed the measured ones by 13% in the median and were mostly too high, most of all in the magnets Fe and FeSn, at 1.7 and 2.6 times the measured."}, "notes": ["BoltzTraP2 interpolated the bands from 200 irreducible k-points. The sums over the Fermi surface are at 300 K, without spin–orbit coupling. The plasma frequency is Drude's, unscreened. All electrons are taken to have one mean free path λ, which isn't calculated. Correlations that make electrons heavier are left out."], "values": {"plasma_frequency_eV": 5.07, "rms_fermi_velocity_1e5_m_per_s": 8.98, "resistivity_times_mean_free_path_1e-16_ohm_m2": 18.0, "lowest_plasma_frequency_eV": 5.04, "highest_plasma_frequency_eV": 5.11, "resistivity_times_mean_free_path_along_best_axis_1e-16_ohm_m2": 17.5, "resistivity_times_mean_free_path_along_worst_axis_1e-16_ohm_m2": 18.2}, "structure": {"cell": {"a": 4.622, "c": 4.486}, "sites": [["Y", "1a", 0, 0, 0], ["Mg", "1c", 0.5, 0.5, 0], ["In", "2e", 0, 0.5, 0.5]], "relaxed_in": "r²SCAN", "starting_structure": "a calculated one from the Alexandria database"}, "ground_state": {"method": "r²SCAN", "program": "dft", "energy_above_hull_meV_per_atom": 0, "magnetic_order": "none"}, "notes_on_the_results": {"notes": ["The plasma frequency is 5.04 eV in the ab plane and 5.11 along c, with a root mean square of 5.07. On their own k-mesh, these sums have 0.29 states per eV and atom at the Fermi level.", "The resistivity times λ is 18.2 × 10⁻¹⁶ Ω m² in the ab plane and 17.5 along c, with a harmonic mean of 18.0."]}, "run_times": {"this_property": ["r²SCAN single point with band energies, 3 runs (4 atoms, 432 k-points): from 9 s (bands at 80 k-points) to 15 s (bands at 200 k-points) on 4 vCPUs (AMD EPYC), summing to 37 s.", "BoltzTraP2, band interpolation and Boltzmann transport, 2 runs (4 atoms, 3 bands): 7 s (80 irreducible k-points) and 8 s (200 irreducible k-points) on 4 vCPUs (AMD EPYC).", "Together these used 3.5 vCPU-minutes."]}}